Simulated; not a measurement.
{"formula": "Fe7Ti5O18", "space_group": "P1", "property": "orbital make-up of the electronic states", "method": {"name": "r²SCAN+U (U = 2.5 eV on Fe and 1.4 eV on Ti), with Löwdin's projections of the states", "program": "our DFT code", "known_error": "In our tests on eleven compounds of Cr to Ni, VASP's U, which acts on other orbitals than our DFT code's, gave the d states 1 to 9 points more of the valence edge, in one made the lowest empty state another band's, and moved the d states' centre up by up to 0.4 eV and the anion's p down by up to 0.6 in the five where those were compared, while another choice of orbitals often changes a share by 10 to 60% of itself."}, "notes": ["Our DFT code projects the states on free atoms' orbitals, made orthogonal by Löwdin's method, and our own script averages over energy, so counts and shares are approximate.", "A shell's centre is the mean energy of the middle 80% of its filled states, over all its element's atoms, and its marks are the means around their 10% and 90% points. Its count includes its share of the bonds, so a formally empty shell has one too.", "What a shell has below the lowest energy that is counted, as in the 2s bands of N, O and F, is left out, so its count can be short.", "Energies are from the valence-band top, and states are counted down to −12 eV. A shell may have gaps between its marks, so its centre is a mean and needn't be a level. Weight in a distant band can pull a mark far out, and the centre too.", "The U lowers the filled states of the shell that it acts on and raises the empty ones, so these figures depend on its size.", "The shares of the highest filled and the lowest empty state are means over any states that are degenerate with them. Those within 0.3 eV can differ, since a flatter band nearby can outweigh that state.", "The rest of the states lies in shells that aren't named, such as most elements' outer s, or in no orbital, as between the atoms. Most metals' empty p shells aren't projected on, so their neighbours' counts and shares take in part of that weight.", "The remaining notes are on the crystal's structure and ground state.", "In our tests on oxides, the gap in r²SCAN with a U missed measured ones by 0.5 eV on average, and was about as often too wide as too narrow.", "r²SCAN+U can choose the wrong magnetic order, or give one to a crystal that really has none."], "caution": "The crystal's structure or ground state is in some doubt; see the notes after the results.", "values": {"filled_shells": {"Fe 3d": {"electrons_per_atom": 6.0, "centre_eV": -4.48, "lower_mark_eV": -7.9, "upper_mark_eV": -0.8}, "Ti 3d": {"electrons_per_atom": 1.9, "centre_eV": -4.86, "lower_mark_eV": -6.6, "upper_mark_eV": -2.3}, "O 2p": {"electrons_per_atom": 5.1, "centre_eV": -4.31, "lower_mark_eV": -6.5, "upper_mark_eV": -2.2}}, "shares_within_0.3_eV_of_the_valence_band_top_percent": {"Fe 3d": 87, "O 2p": 8, "Ti 3d": 3, "the rest": 1}, "shares_within_0.3_eV_of_the_conduction_band_bottom_percent": {"Fe 3d": 85, "Ti 3d": 8, "O 2p": 6, "the rest": 1}, "shares_of_the_highest_filled_state_percent": {"Fe 3d": 86, "O 2p": 11, "Ti 3d": 2, "the rest": 1}, "shares_of_the_lowest_empty_state_percent": {"Fe 3d": 86, "Ti 3d": 8, "O 2p": 5, "the rest": 1}, "other_spins_edge_below_the_valence_band_top_eV": 1.09, "other_spins_edge_above_the_conduction_band_bottom_eV": 0.54, "top_and_bottom_have_opposite_spins": false}, "structure": {"cell": {"a": 5.544, "b": 7.494, "c": 8.835, "alpha": 112.75, "beta": 105.99, "gamma": 96.18}, "sites": [["Fe", "1a", 0, 0, 0], ["Fe", "1a", -0.0015, 0.5089, 0.0079], ["Fe", "1a", 0.2341, 0.8812, 0.3364], ["Fe", "1a", 0.3256, 0.833, 0.6626], ["Fe", "1a", 0.5762, 0.2083, 0.0042], ["Fe", "1a", 0.6563, 0.1744, 0.3355], ["Fe", "1a", 0.9024, 0.5516, 0.6688], ["Ti", "1a", 0.2337, 0.3718, 0.3346], ["Ti", "1a", 0.3235, 0.3404, 0.673], ["Ti", "1a", 0.5821, 0.7189, 0.0042], ["Ti", "1a", 0.6517, 0.6736, 0.3346], ["Ti", "1a", 0.9083, 0.0499, 0.6703], ["O", "1a", -0.0145, 0.3146, 0.1146], ["O", "1a", 0.0065, 0.3274, 0.7558], ["O", "1a", 0.0247, 0.3436, 0.46], ["O", "1a", 0.2208, 0.0431, 0.8725], ["O", "1a", 0.2103, 0.0631, 0.5786], ["O", "1a", 0.2525, 0.0857, 0.2309], ["O", "1a", 0.3331, 0.6388, 0.7851], ["O", "1a", 0.3482, 0.6535, 0.428], ["O", "1a", 0.3783, 0.6852, 0.1357], ["O", "1a", 0.5487, 0.3905, 0.232], ["O", "1a", 0.5215, 0.374, 0.5417], ["O", "1a", 0.5628, 0.3994, 0.8952], ["O", "1a", 0.6548, 0.9749, 0.4516], ["O", "1a", 0.6765, 0.9967, 0.0911], ["O", "1a", 0.7055, 0.0195, 0.8024], ["O", "1a", 0.8684, 0.7141, 0.2156], ["O", "1a", 0.8852, 0.7145, 0.9168], ["O", "1a", 0.8978, 0.7432, 0.559]], "relaxed_in": "r²SCAN+U (U = 2.5 eV on Fe and 1.4 eV on Ti)", "starting_structure": "a calculated one from the Materials Project"}, "ground_state": {"method": "r²SCAN+U", "program": "our DFT code", "energy_above_hull_meV_per_atom": 11, "magnetic_order": "ferrimagnetic"}, "notes_on_the_results": {"notes": ["The remaining notes are on the crystal's structure and ground state.", "The electrons with a U may settle in several states, and this is the lowest that a search found in this cell."]}, "run_times": {"this_property": ["Our DFT code, r²SCAN+U single point with density of states (30 atoms, 120 k-points, 792-point k-mesh for the density of states, spin-polarised): 12 min on 16 vCPUs (AMD EPYC)."]}}